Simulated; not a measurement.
{"formula": "GdCd4O(BO3)3", "space_group": "Cm", "property": "relaxed structure and ground state", "method": {"name": "optB86b-vdW", "program": "VASP 6.6.1", "in_general": "The crystal is relaxed with density functional theory in VASP, a plane-wave PAW code, using optB86b-vdW, a nonlocal van der Waals functional, with spin. DFT starts from a learned potential's guess (PET-MAD or PET-OMat) where that lies near the starting structure, and from the starting structure too where the guess goes far. A few collinear magnetic orders are tried wherever a moment survives, and the relaxation keeps the starting symmetry unless such an order lowers it. All this is at 0 K, for perfectly ordered crystals, without zero-point energy, spin–orbit coupling or a Hubbard U. VASP gives the energies, forces and stresses, and our own optimiser moves the atoms and the cell, with the stress corrected for the finite cutoff."}, "caution": "Some of these results are doubtful; see the notes after them.", "structure": {"cell": {"a": 7.948, "b": 15.75, "c": 3.531, "beta": 99.89}, "sites": [["Gd", "2a", 0.003, 0, -0.008], ["Cd", "4b", 0.1445, 0.3876, 0.3368], ["Cd", "4b", 0.2678, 0.1845, 0.6347], ["B", "2a", 0.3751, 0, 0.7082], ["B", "4b", 0.459, 0.3036, 0.091], ["O", "2a", 0.2009, 0, 0.5799], ["O", "2a", 0.8234, 0, 0.4206], ["O", "4b", 0.0976, 0.1428, 0.07], ["O", "4b", 0.2979, 0.3248, 0.8975], ["O", "4b", 0.4613, 0.0768, 0.7715], ["O", "4b", 0.4828, 0.2327, 0.3226]], "relaxed_in": "optB86b-vdW", "starting_structure": "a measured one from the Crystallography Open Database", "before_relaxation": {"space_group": "Cm", "cell": {"a": 7.992, "b": 15.777, "c": 3.494, "beta": 100.22}, "sites": [["Gd", "2a", 0, 0, 0], ["Cd", "4b", 0.1487, 0.3878, 0.3389], ["Cd", "4b", 0.2664, 0.1782, 0.6449], ["B", "2a", 0.3818, 0, 0.7086], ["B", "4b", 0.4558, 0.3014, 0.0906], ["O", "2a", 0.2108, 0, 0.5966], ["O", "2a", 0.8248, 0, 0.4146], ["O", "4b", 0.094, 0.1472, 0.0786], ["O", "4b", 0.2939, 0.3209, 0.8846], ["O", "4b", 0.4627, 0.0771, 0.7616], ["O", "4b", 0.4752, 0.2303, 0.2996]]}}, "values": {"volume_Å3_per_atom": 12.1, "density_g_per_cm3": 6.1, "formation_energy_eV_per_atom": -2.139, "band_gap_eV": 2.04, "least_direct_gap_eV": 2.19, "magnetic_order": "ferromagnetic", "net_spin_moment_μB_per_formula_unit": 7.0, "largest_atomic_spin_moment_μB": 6.78}, "measured": ["Measured at an unlisted temperature: a = 7.992 Å, b = 15.777 Å, c = 3.494 Å and β = 100.22° (Zou et al., Journal of Materials Chemistry, 2012; COD 7208618). The relaxed volume is 0.4% larger. In the measured cell, the relaxed fractional coordinates put every atom within 0.11 Å of its measured place."], "notes_on_the_results": {"notes": ["Relaxed GdCd₄O(BO₃)₃: space group Cm, 18 atoms in the primitive cell, 12.10 Å³ per atom, 6.10 g/cm³", "Neighbours: Gd has 6 O at 2.25 to 2.38 Å [GdO₆ octahedron, angles 76 to 104°; 2 more O at 3.19 Å]. Cd1 has 6 O at 2.26 to 2.36 Å [CdO₆ octahedron, angles 79 to 102°]. Cd2 has 7 O (5 at 2.29 to 2.39 and 2 at 2.68 to 2.82 Å) [1 more O at 2.96 Å]. B1 and B2 have 3 O at 1.38 to 1.40 Å. O1 has 1 B at 1.38 Å and 2 Gd at 2.32 and 2.38 Å. O2 has 2 Gd at 2.25 and 2.26 Å and 2 Cd at 2.26 Å. O3 has 1 B at 1.40 Å, 2 Cd at 2.30 and 2.31 Å and 1 Gd at 2.37 Å. O4 and O5 have 1 B at 1.38 to 1.39 Å and 3 Cd at 2.29 to 2.39 Å. O6 has 1 B at 1.38 Å and 4 Cd (2 at 2.29 to 2.31 and 2 at 2.68 to 2.82 Å). The shortest Cd–B distance is 2.75 Å, Cd–Cd 3.46 Å, Gd–Gd 3.53 Å and Gd–Cd 3.73 Å.", "Formation energy: −2.139 eV per atom, from hcp Gd (space group P6_3/mmc, antiferromagnetic in optB86b-vdW, unlike the real metal), hcp Cd (space group P6_3/mmc), α-rhombohedral B (space group R-3m) and O₂ molecules.", "Magnetism: undecided, since the lowest states are too close to rank with confidence. One has opposed spins and no net moment, and the results here are for another, which is ferromagnetic, with a net moment of 7.00 μB per formula unit (μ₀M = 0.375 T). The moments within atomic spheres, whose radii are about 0.4 of each atom's shortest bond and so grow with it, are Gd 6.78 μB.", "No state is clearly lower than this one, of those found from seven collinear starts. On the structure relaxed from parallel spins, rougher runs with fewer k-points give the states these energies in meV per Gd, by the share of Gd–Gd pairs that are opposed: all at 3.53 Å, all at 7.95 Å and half at 8.82 Å, −4.6; all at 3.53 Å, none at 7.95 Å and none at 8.82 Å, −4.2; half at 3.53 Å, all at 7.95 Å and half at 8.82 Å, −3.1; none at 3.53 Å, all at 7.95 Å and half at 8.82 Å, −2.0; parallel, 0. With the full k-points, and relaxed only where that promised a gain, the best other state lies 4.1 meV per Gd lower. That is within these runs' error, and here parallel spins are shown. The list leaves out further states, from −0.3 up.", "Band gap (optB86b-vdW): 2.04 eV, indirect, from the zone-boundary point k = (0, 1, 0) to Γ. Both edges belong to the majority spin. The least direct gap within one spin is 2.19 eV, at Γ. Here k is in the reciprocal axes of the conventional cell."]}, "run_times": {"this_calculation": ["VASP, optB86b-vdW single point, 14 runs (spin-polarised): from 45 s (18 atoms, 24 k-points, light settings) to 17 min (72 atoms, 8 k-points, light settings) on 32 vCPUs, summing to 64 min.", "The learned potential PET-OMat, finite-difference Hessian to precondition DFT's relaxation (18 atoms): 12 s on 4 vCPUs (AMD EPYC).", "VASP, optB86b-vdW relaxation (18 atoms, 24 k-points, spin-polarised, 4 steps): 4.7 min on 32 vCPUs (AMD EPYC).", "VASP, optB86b-vdW single point with band energies (18 atoms, 120 k-points, bands at 106 k-points, spin-polarised): 5.8 min on 32 vCPUs (AMD EPYC).", "Together these used 40 vCPU-hours."]}}